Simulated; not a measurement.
{"formula": "Tl2UBr2Cl4", "space_group": "C2/m", "property": "Bader charges", "method": {"name": "r²SCAN+U (U = 1 eV on uranium), with Bader's analysis of the density", "program": "our DFT code", "known_error": "In our tests on over 100 crystals, our DFT code's and VASP's mean charges of an element differed by 0.01 e in the median, and by about 0.3 e at most, in perchlorates, where our DFT code's match a calculation with all the electrons."}, "notes": ["A Bader charge is not an oxidation state: in a salt it's usually smaller, and in an alloy it also counts how the atoms share the space.", "Our own script averages the atoms' charges, and gives any maximum of the density on a bond between two like atoms of a non-metal or metalloid to those atoms.", "The values leave out spin–orbit coupling.", "The remaining notes are on the crystal's structure and ground state.", "The ground state's moments on uranium are the spins alone, without the orbital moments that spin–orbit coupling brings. The real moments on uranium, and their order, may be quite different, or they may vanish.", "In our tests on UO₂, CeO₂ and CeF₃, the gap in r²SCAN+U was about 1 to 3 eV too narrow (against the measured gaps in Chen and Kaltsoyannis, J. Phys. Chem. C 126, 11426, 2022; Lukens et al., Chemical Science, 2023; and Itoh et al., Journal of Luminescence, 2009).", "With spin–orbit coupling a gap in r²SCAN+U is usually too narrow, so it needn't be nearer the real one than the gap without.", "r²SCAN+U can choose the wrong magnetic order, or give one to a crystal that really has none."], "caution": "The crystal's structure or ground state is in some doubt; see the notes after the results.", "values": {"mean_charges_e": {"Tl": 0.78, "U": 2.37, "Br": -0.64, "Cl": -0.66}, "mean_basin_volumes_Å3": {"Tl": 34.0, "U": 19.1, "Br": 38.9, "Cl": 33.2}}, "structure": {"cell": {"a": 13.371, "b": 7.236, "c": 7.534, "beta": 124.89}, "sites": [["Tl", "4i", 0.2413, 0, 0.769], ["U", "2a", 0, 0, 0], ["Br", "4i", 0.2507, 0, 0.3383], ["Cl", "8j", 0.0455, 0.251, 0.8054]], "relaxed_in": "r²SCAN+U (U = 1 eV on uranium)", "starting_structure": "a calculated one from the Alexandria database"}, "ground_state": {"method": "r²SCAN+U", "program": "our DFT code", "energy_above_hull_meV_per_atom": 8, "magnetic_order": "ferromagnetic", "kind_of_order_is_decided_in_this_method": false}, "notes_on_the_results": {"notes": ["The remaining notes are on the crystal's structure and ground state.", "The crystal's relaxation moved far from the starting structure.", "The magnetic order is undecided, since the lowest states are too close to rank with confidence. The spins lie 7.2 Å or more apart and hardly couple, so they would be paramagnetic at all but the lowest temperatures.", "The gap depends on the order: in r²SCAN+U and on the same k-points, another state, with opposed spins and no net moment, has a gap that is 0.07 eV wider."]}, "run_times": {"this_property": ["Our DFT code, r²SCAN+U single point with Bader charges (9 atoms, 128 k-points, spin-polarised): 35 s on 16 vCPUs (Intel Xeon)."]}}